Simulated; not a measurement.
{"formula": "MnRh4Zn2Sn", "space_group": "P4/mmm", "property": "Mössbauer parameters", "of": {"nucleus": "119Sn"}, "method": {"name": "r²SCAN", "program": "dft", "known_error": "In our tests its isomer shifts missed 27 measured ones by 0.12 mm/s on average, and its splittings were typically a quarter off, and too large for tin(II)."}, "notes": ["The parameters are for atoms at rest. Velocities are for the γ ray of 23.87 keV. The splitting has the sign of eQVzz, for the excited level's tabulated quadrupole moment Q of −132 mb (Stone, IAEA, INDC(NDS)-0833, 2021).", "The hyperfine field rests on the calculated magnetic order, leaves out its orbital and dipolar parts, and isn't given as a value. At Sb in Pd₂MnSb it was 15% too large (Phys. Rev. C 13, OSTI 7362589).", "The isomer shift is against CaSnO₃ or SnO₂, from the density at the nucleus by a straight line that is fitted to the measured shifts of 27 sites. How well it ranks similar crystals hasn't been tested.", "Spin–orbit coupling is left out, which can move the gradients at and beside Sn. In our tests it moved some heavy elements' by next to nothing, and Bi's in Bi₂Se₃ by over half.", "The gradients are those of the magnetic state, whose order, uneven filling of the orbitals or slight distortion can give a site a gradient or an asymmetry that the structure's symmetry forbids.", "The remaining notes are on the crystal's structure and ground state.", "r²SCAN can give a metal moments that are too large, or that the real one lacks, and can choose the wrong order."], "structure": {"cell": {"a": 4.322, "c": 6.109}, "sites": [["Mn", "1a", 0, 0, 0], ["Rh", "4i", 0, 0.5, 0.2462], ["Zn", "1b", 0, 0, 0.5], ["Zn", "1c", 0.5, 0.5, 0], ["Sn", "1d", 0.5, 0.5, 0.5]], "relaxed_in": "r²SCAN", "starting_structure": "a calculated one from the Open Quantum Materials Database"}, "values": {"sites": {"Sn": {"isomer_shift_mm_per_s": 1.29, "quadrupole_splitting_mm_per_s": -0.09, "Vzz_1e21_V_per_m2": 0.98, "asymmetry": 0.66, "Vzz_axis": "along c", "contact_hyperfine_field_T": null}}}, "ground_state": {"method": "r²SCAN", "program": "dft", "energy_above_hull_meV_per_atom": 9, "magnetic_order": "antiferromagnetic"}, "notes_on_the_results": {"notes": ["At Sn the calculation gives a contact hyperfine field of zero.", "By Löwdin's projections, Sn's valence shell holds 1.34 s and 2.94 p electrons, of which the p orbital along the axis of Vzz holds 0.96 electrons, and the two across it 0.99 each on average. These counts move charge from anions to cations, so they compare only between sites with like neighbours, and to about 0.03 electron. In our tests an imbalance of under 0.2 electron followed the gradient poorly. In a few test crystals an s electron was worth about +3.6 mm/s of shift, and a p electron −0.4."]}, "run_times": {"this_property": ["r²SCAN single point with electric field gradients, 2 runs (16 atoms, spin-polarised): 34 s (384 k-points) and 58 s (864 k-points) on 16 vCPUs (AMD EPYC).", "r²SCAN single point (16 atoms, 384 k-points, spin-polarised): 35 s on 16 vCPUs (AMD EPYC).", "Together these used 34 vCPU-minutes."]}}